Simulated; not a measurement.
{"formula": "Co3Sn4", "space_group": "C2/m", "property": "orbital make-up of the electronic states", "method": {"name": "r²SCAN, with Löwdin's projections of the states", "program": "our DFT code", "known_error": "In our tests on 61 crystals, our DFT code and VASP agreed within 0.05 eV on a centre and 1 point on a share nine times in ten, but another choice of orbitals often changes a share by 10 to 60% of itself, and typically moves a centre by 0.1 eV, or by 0.3 for an early metal's d and 0.7 for a metal's p."}, "notes": ["Our DFT code projects the states on free atoms' orbitals, made orthogonal by Löwdin's method, and our own script averages over energy, so counts and shares are approximate.", "A shell's centre is the mean energy of the middle 80% of its filled states, over all its element's atoms, and its marks are the means around their 10% and 90% points. Its count includes its share of the bonds, so a formally empty shell has one too.", "Energies are from the Fermi level, and states are counted down to −12 eV, or −17 for Sn 5s and Sn 5p. A shell may have gaps between its marks, so its centre is a mean and needn't be a level. Weight in a distant band can pull a mark far out, and the centre too.", "Densities of states are of both spins, and are converged to about 5%, except beside narrow peaks and in dips. Those at the Fermi level are averaged over about 0.1 eV, so beside a steep edge they take in its tail.", "The rest of the states lies in shells that aren't named, such as most elements' outer s, or in no orbital, as between the atoms. Most metals' empty p shells aren't projected on, so their neighbours' counts and shares take in part of that weight.", "These states are calculated without spin–orbit coupling, which would split Sn 5p.", "The remaining notes are on the crystal's structure and ground state.", "r²SCAN puts the magnetic metals Cr, Fe and Co too low in energy beside many of their compounds, so one that has been made can seem unstable, most of all where that element is among its competing phases. r²SCAN puts grey tin, the reference for Sn, about 0.1 eV per atom too far below white tin, the metal (against the real difference in Mehl et al., arXiv:2010.07168). So a metal's formation energy can be about 0.1 eV too high for each Sn atom, as our fit to measured intermetallics also finds, with a wide scatter. That changes its energy above the hull only where elemental Sn is a competing phase.", "r²SCAN can give a metal moments that are too large, or that the real one lacks, and can choose the wrong order."], "values": {"filled_shells": {"Co 3d": {"electrons_per_atom": 7.9, "centre_eV": -2.1, "lower_mark_eV": -3.9, "upper_mark_eV": -0.7}, "Sn 5s": {"electrons_per_atom": 1.5, "centre_eV": -7.47, "lower_mark_eV": -10.4, "upper_mark_eV": -3.0}, "Sn 5p": {"electrons_per_atom": 2.7, "centre_eV": -3.55, "lower_mark_eV": -8.2, "upper_mark_eV": -0.9}}, "states_at_the_fermi_level_per_eV_per_atom": 0.49, "mean_states_per_eV_per_atom_in_ranges_from_the_fermi_level": {"−1.5 to 0 eV": 1.04, "−0.3 to 0 eV": 0.44, "0 to 0.3 eV": 0.65, "0 to 1.5 eV": 0.54}, "shares_at_the_fermi_level_percent": {"Co 3d": 67, "Sn 5p": 24, "Sn 5s": 4, "the rest": 4}, "states_at_the_fermi_level_per_eV_per_atom_of_its_element": {"Co 3d": 0.77, "Sn 5s": 0.038, "Sn 5p": 0.21}}, "structure": {"cell": {"a": 12.385, "b": 3.99, "c": 5.271, "beta": 105.34}, "sites": [["Co", "2a", 0, 0, 0], ["Co", "4i", 0.2205, 0, 0.3632], ["Sn", "4i", 0.1692, 0, 0.8276], ["Sn", "4i", 0.4346, 0, 0.6961]], "relaxed_in": "r²SCAN", "starting_structure": "a calculated one from the Alexandria database"}, "ground_state": {"method": "r²SCAN", "program": "our DFT code", "energy_above_hull_meV_per_atom": 70, "magnetic_order": "antiferromagnetic"}, "notes_on_the_results": {"notes": ["Within 1.5 eV of the Fermi level the density of states, per eV and atom and averaged over about 0.1 eV, is highest (1.78) at −1.35 eV. Within 1.5 eV of the Fermi level it is lowest (0.38) at +1.10 eV."]}, "run_times": {"this_property": ["Our DFT code, r²SCAN single point with density of states (14 atoms, 9×9×9 k-mesh, 17×17×17 k-mesh for the density of states, spin-polarised): 4.5 min on 16 vCPUs (AMD EPYC)."]}}